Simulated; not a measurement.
{"formula": "FePt3", "space_group": "Pm-3m", "property": "relaxed structure and ground state", "method": {"name": "r²SCAN-L", "program": "VASP 6.6.1", "in_general": "The crystal is relaxed with density functional theory in VASP, a plane-wave PAW code, using r²SCAN-L, a meta-GGA functional that takes the density's Laplacian in place of the orbitals' kinetic energy, with spin. DFT starts from a learned potential's guess (PET-MAD or PET-OMat) where that lies near the starting structure, and from the starting structure too where the guess goes far. A few collinear magnetic orders are tried wherever a moment survives, and the relaxation keeps the starting symmetry unless such an order lowers it. All this is at 0 K, for perfectly ordered crystals, without zero-point energy, spin–orbit coupling, a Hubbard U or long-range dispersion forces. VASP gives the energies, forces and stresses, and our own optimiser moves the atoms and the cell, with the stress corrected for the finite cutoff. With moments it converges badly in VASP at these settings. In our tests on 16 small magnets a tenth of its runs failed, and only four crystals had a result after four or more hours on 16 CPUs. Four elements that it doesn't take here converged in it to energies that seem too low by over 0.1 eV per atom, and a compound could do the same.", "caveats": ["In our tests this functional took one or more elements, which it isn't run on, to energies that seem too low by over 0.1 eV per atom. A compound could do the same."]}, "structure": {"cell": {"a": 3.91}, "sites": [["Fe", "1a", 0, 0, 0], ["Pt", "3c", 0, 0.5, 0.5]], "relaxed_in": "r²SCAN-L", "starting_structure": "a measured one from the Crystallography Open Database", "before_relaxation": {"space_group": "Pm-3m", "cell": {"a": 3.864}, "sites": [["Fe", "1a", 0, 0, 0], ["Pt", "3c", 0, 0.5, 0.5]]}}, "values": {"volume_Å3_per_atom": 14.95, "density_g_per_cm3": 17.8, "formation_energy_eV_per_atom": -0.212, "band_gap_eV": 0.0, "magnetic_order": "antiferromagnetic", "net_spin_moment_μB_per_formula_unit": 0.0, "largest_atomic_spin_moment_μB": 3.44}, "measured": ["Measured at an unlisted temperature: a = 3.864 Å (The Canadian Mineralogist 13, 117, 1975; COD 9013737). The relaxed volume is 3.6% larger."], "notes_on_the_results": {"notes": ["Relaxed FePt₃: space group Pm-3m, 4 atoms in the primitive cell, 14.95 Å³ per atom, 17.80 g/cm³", "Neighbours: Fe has 12 Pt at 2.77 Å [cuboctahedron]. Pt has 4 Fe at 2.77 Å and 8 Pt at 2.77 Å [cuboctahedron]. The shortest Fe–Fe distance is 3.91 Å.", "Formation energy: −0.212 eV per atom, from ferromagnetic bcc Fe (space group Im-3m) and fcc Pt (space group Fm-3m).", "Magnetism: antiferromagnetic, with no net moment. Spins are opposed in 1/3 of the Fe–Fe pairs at 3.91 Å and in 2/3 at 5.53 Å. The spins form alternating (100) layers, 3.9 Å apart. The moments within atomic spheres, whose radii are about 0.4 of each atom's shortest bond and so grow with it, are Fe ±3.44; Pt ±0.16 and 0.00 μB.", "This is the lowest state found from six collinear starts. On the structure relaxed from parallel spins, rougher runs with fewer k-points give the states these energies in meV per Fe, by the share of Fe–Fe pairs that are opposed: this order (1/3 at 3.92 Å), −41; 2/3 at 3.92 Å, −34; parallel, 0; all at 3.92 Å, +49. The list leaves out the state without moments, which lies at +1487.", "This order strains the crystal by up to 0.9%, which is averaged out in the structure above.", "Band gap (r²SCAN-L): none, so it is a metal. The density of states at the Fermi level, averaged over about 0.1 eV, is 0.88 per eV per atom."]}, "run_times": {"this_calculation": ["VASP, r²SCAN-L single point, 9 runs (light settings): from 41 s (4 atoms, 500 k-points) to 53 min (8 atoms, 250 k-points, spin-polarised) on 4 vCPUs, summing to 81 min.", "VASP, r²SCAN-L single point (8 atoms, 384 k-points, spin-polarised): 64 min on 16 vCPUs (AMD EPYC).", "The learned potential PET-OMat, finite-difference Hessian to precondition DFT's relaxation, 3 runs: from 9 s (4 atoms) to 11 s (8 atoms) on 4 vCPUs (AMD EPYC), summing to 30 s.", "VASP, r²SCAN-L relaxation, 2 runs (spin-polarised): 6.9 min (4 atoms, 500 k-points, 3 steps) and 15 min (8 atoms, 192 k-points, 4 steps) on 16 vCPUs (AMD EPYC).", "VASP, r²SCAN-L relaxation, with its SCF unconverged, 2 runs (4 atoms, 2,048 k-points, spin-polarised): 27 to 29 min each on 16 vCPUs (AMD EPYC).", "VASP, check of an input that wasn't run, unfinished: 2 s on 16 vCPUs (AMD EPYC).", "VASP, r²SCAN-L single point with band energies, 2 runs (8 atoms, 384 k-points, bands at 121 k-points, spin-polarised): 6.9 to 9.5 min each on 16 vCPUs (Intel Xeon).", "Together these used 48 vCPU-hours."]}}